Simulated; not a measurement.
{"material": "Os(0001) on Ta-ended TaN(0001) (tungsten carbide structure)", "family": "metal films on conducting carbides and nitrides", "design": {"metal": "Os(0001)", "substrate": "theta-TaN(0001):Ta"}, "interface": "Os(0001) on Ta-ended TaN(0001) (tungsten carbide structure)", "metal_structure": "hcp", "model": "A clean film on a clean face, at 0 K. It is strained to a common cell with at least six of its atoms to a layer, and never to a smaller one or a multiple of that, even where the two lattices match, so it usually meets the face at many different sites. The work of adhesion is the work to part them, or twice the metal's surface energy if that is less. The contact angle follows from it by the Young–Dupré equation.", "method": "r²SCAN+rVV10 with PAW at 450 eV, in the DFT code. The learned potential PET-MAD searched for the face's reconstruction and the film's placing, and DFT relaxed the lowest that it found, with the ceramic's lower half held and the film's outer layers rigid. There is no dipole correction. Each material's crystal and surface energy, and an insulator's band edges, were calculated once beforehand, and aren't among this design's timed runs.", "check_against_measurements": {"summary": "The work of adhesion was compared with published wetting, mostly read at second hand (Samsonov 1980, Xiao 1996, Nicholas 1998, Frage 2002, and others). Nearly all is of liquid drops, whose works were divided by 0.78, the median ratio of the liquids' measured tensions to the calculated surface energies. Only six pairs on these crystals were scored, too few for a verdict. Changes between Ag, Cu, Co and Ni on TiN were 0.89 J/m² off, against 1.68 for predicting none. The one change of substrate was 2.7 J/m² off, against a single doubtful angle for Co on ZrN, so the least change is supported only for a change of metal. On TiN and TiC, Ag, Cu, Co and Sn came out 0.5 to 1.2 J/m² too high. Pairs that reacted in the laboratory or were disputed were left out, though some are allowed here, such as Co on TiC. The angle was not scored, and the height is unchecked. Those six are all on the rock salt structure. Two that were found later, Cu on Mo₂C and Ag on Ti₂SnC, were missed by 0.1 and 0.2 J/m². The second was calculated to wet fully, so its value is just twice silver's surface energy. The other structures are unchecked, as are films of Sb, Bi and compounds.", "properties": {"work of adhesion": {"bar": "missed, with an error in a change of 1.30 J/m² where at most 0.45 was allowed, on 4 independent changes where 8 were needed", "least_change_taken_as_resolved": "1.5 J/m²"}}}, "known_limit": "The work to part is the strained film's, while the metal's surface energy is the unstrained one. The contact angle, the cap on the work of adhesion and any interface energy therefore mix the two, and may be biased where the strain changes the film's area by over 5%, as it does in this cell. The size of that bias wasn't calculated.", "warnings": ["This face's ending names its highest atoms, or an ionic crystal's highest cation, which needn't make up its whole outer plane."], "work_of_adhesion_J_per_m2": 6.6, "work_to_part_J_per_m2": 6.6, "work_to_part_before_sides_relax_J_per_m2": 6.93, "work_to_part_by_PET_MAD_J_per_m2": 6.76, "given_back_as_sides_relax_J_per_m2": {"film": 0.25, "ceramic": 0.08}, "contact_angle_degrees": 36, "metal_surface_energy_J_per_m2": 3.64, "ceramic_surface_energy_mean_of_both_faces_J_per_m2": 4.51, "first_layer_above_highest_ceramic_atom_angstrom": 2.3, "first_layer_to_nearest_ceramic_atom": {"Os–Ta": {"least_angstrom": 2.52, "mean_angstrom": 2.62, "film_atoms": 13, "film_atoms_near_the_least": 13, "near_means_within_angstrom": 0.35}, "Os–N": {"least_angstrom": 3.82, "mean_angstrom": 3.92, "film_atoms": 13, "film_atoms_near_the_least": 13, "near_means_within_angstrom": 0.35}}, "in_the_top_angstrom_of_a_cell_of_the_bare_face": "1 Ta", "area_angstrom2": 89.2, "film_principal_strains": [0.031, 0.031], "angle_as_laid_between_film_shortest_in_plane_bond_and_face_shortest_repeat_degrees": 16.1, "k_mesh": [3, 3, 1], "crystals": ["TaN is indexed in P-6m2, with a = 2.930 Å, c = 2.880 Å, as DFT relaxed it. It started from the Crystallography Open Database's entry 1538016, which PET-MAD relaxed first."], "structure_relaxed_by_PET_MAD": {"cell_angstrom": [[-0.0, 10.149, 0.0], [-8.79, 5.075, 0.0], [0.0, 0.0, 26.666]], "elements": ["Ta", "Ta", "Ta", "Ta", "Ta", "Ta", "Ta", "Ta", "Ta", "Ta", "Ta", "Ta", "N", "N", "N", "N", "N", "N", "N", "N", "N", "N", "N", "N", "Ta", "Ta", "Ta", "Ta", "Ta", "Ta", "Ta", "Ta", "Ta", "Ta", "Ta", "Ta", "N", "N", "N", "N", "N", "N", "N", "N", "N", "N", "N", "N", "Ta", "Ta", "Ta", "Ta", "Ta", "Ta", "Ta", "Ta", "Ta", "Ta", "Ta", "Ta", "N", "N", "N", "N", "N", "N", "N", "N", "N", "N", "N", "N", "Os", "Os", "Os", "Os", "Os", "Os", "Os", "Os", "Os", "Os", "Os", "Os", "Os", "Os", "Os", "Os", "Os", "Os", "Os", "Os", "Os", "Os", "Os", "Os", "Os", "Os", "Os", "Os", "Os", "Os", "Os", "Os", "Os", "Os", "Os", "Os", "Os", "Os", "Os", "Os", "Os", "Os", "Os", "Os", "Os", "Os", "Os", "Os", "Os", "Os", "Os", "Os"], "positions_angstrom": [[-7.416, 12.652, 12.417], [-5.907, 10.263, 12.377], [-2.903, 10.209, 12.4], [-7.201, 7.589, 12.376], [-4.376, 7.708, 12.417], [-1.529, 7.607, 12.399], [-5.814, 5.065, 12.407], [-2.96, 5.042, 12.409], [-8.868, 10.052, 12.377], [-4.409, 2.579, 12.408], [-1.39, 2.475, 12.419], [-8.751, 5.02, 12.397], [-1.489, 5.916, 10.934], [0.021, 3.347, 10.919], [-5.842, 8.494, 10.918], [-1.442, 10.974, 10.931], [-7.31, 5.902, 10.933], [-4.387, 5.94, 10.944], [-0.03, 8.447, 10.93], [-5.883, 13.529, 10.944], [-2.918, 3.366, 10.945], [-7.368, 10.993, 10.919], [-4.389, 11.017, 10.935], [-2.924, 8.489, 10.93], [-7.332, 12.687, 9.497], [-5.862, 10.156, 9.488], [-2.927, 10.154, 9.495], [-7.318, 7.611, 9.488], [-4.391, 7.619, 9.497], [-1.47, 7.612, 9.494], [-5.857, 5.076, 9.499], [-2.931, 5.072, 9.5], [-0.005, 5.071, 9.489], [-4.397, 2.54, 9.5], [-1.461, 2.531, 9.498], [0.003, -0.004, 9.494], [-1.465, 5.92, 8.089], [0.0, 3.383, 8.089], [-5.86, 8.458, 8.089], [-1.465, 0.846, 8.089], [-7.325, 5.92, 8.089], [-4.395, 5.92, 8.089], [0.0, 8.458, 8.089], [-5.86, 3.383, 8.089], [-2.93, 3.383, 8.089], [-7.325, 10.995, 8.089], [-4.395, 10.995, 8.089], [-2.93, 8.458, 8.089], [-7.324, 12.686, 6.539], [-5.86, 10.149, 6.539], [-2.93, 10.149, 6.539], [-7.324, 7.612, 6.539], [-4.395, 7.612, 6.539], [-1.465, 7.612, 6.539], [-5.86, 5.074, 6.539], [-2.93, 5.074, 6.539], [-8.789, 10.149, 6.539], [-4.394, 2.537, 6.539], [-1.465, 2.537, 6.539], [-8.789, 5.074, 6.539], [-1.464, 5.921, 5.5], [-8.789, 8.458, 5.5], [-5.859, 8.458, 5.5], [-1.464, 0.846, 5.5], [-7.324, 5.921, 5.5], [-4.394, 5.921, 5.5], [-8.789, 13.533, 5.5], [-5.859, 3.384, 5.5], [-2.929, 3.384, 5.5], [-7.324, 10.995, 5.5], [-4.394, 10.995, 5.5], [-2.929, 8.458, 5.5], [-9.85, 15.939, 14.716], [-10.497, 18.781, 14.763], [-13.173, 19.458, 14.774], [-15.935, 20.247, 14.714], [-11.113, 21.454, 14.713], [-13.927, 22.114, 14.764], [-16.701, 23.01, 14.803], [-11.785, 24.095, 14.717], [-14.476, 24.778, 14.804], [-17.126, 25.818, 14.801], [-12.473, 26.829, 14.716], [-15.099, 27.63, 14.763], [-9.095, 23.419, 14.717], [-17.03, 21.402, 16.872], [-8.91, 19.121, 16.89], [-11.604, 19.874, 16.894], [-14.317, 20.61, 16.894], [-9.563, 21.83, 16.87], [-12.284, 22.568, 16.868], [-15.01, 23.322, 16.89], [-10.243, 24.535, 16.868], [-12.923, 25.3, 16.871], [-15.597, 26.088, 16.89], [-10.924, 17.135, 16.869], [-13.597, 17.894, 16.894], [-16.311, 28.826, 16.868], [-9.792, 15.946, 19.011], [-10.468, 18.678, 19.011], [-13.172, 19.459, 19.011], [-15.877, 20.24, 19.011], [-11.144, 21.411, 19.011], [-13.848, 22.192, 19.011], [-16.553, 22.972, 19.011], [-11.82, 24.143, 19.011], [-14.524, 24.924, 19.011], [-17.229, 25.705, 19.011], [-12.496, 26.876, 19.011], [-15.201, 27.656, 19.011], [-9.116, 23.363, 19.011], [-17.004, 21.411, 21.166], [-8.89, 19.069, 21.166], [-11.595, 19.849, 21.166], [-14.299, 20.63, 21.166], [-9.566, 21.801, 21.166], [-12.271, 22.582, 21.166], [-14.975, 23.363, 21.166], [-10.242, 24.534, 21.166], [-12.947, 25.314, 21.166], [-15.651, 26.095, 21.166], [-10.918, 17.117, 21.166], [-13.623, 17.898, 21.166], [-16.327, 28.828, 21.166]]}, "structure_relaxed_by_DFT": {"cell_angstrom": [[-0.0, 10.149, 0.0], [-8.79, 5.075, 0.0], [0.0, 0.0, 26.666]], "elements": ["Ta", "Ta", "Ta", "Ta", "Ta", "Ta", "Ta", "Ta", "Ta", "Ta", "Ta", "Ta", "N", "N", "N", "N", "N", "N", "N", "N", "N", "N", "N", "N", "Ta", "Ta", "Ta", "Ta", "Ta", "Ta", "Ta", "Ta", "Ta", "Ta", "Ta", "Ta", "N", "N", "N", "N", "N", "N", "N", "N", "N", "N", "N", "N", "Ta", "Ta", "Ta", "Ta", "Ta", "Ta", "Ta", "Ta", "Ta", "Ta", "Ta", "Ta", "N", "N", "N", "N", "N", "N", "N", "N", "N", "N", "N", "N", "Os", "Os", "Os", "Os", "Os", "Os", "Os", "Os", "Os", "Os", "Os", "Os", "Os", "Os", "Os", "Os", "Os", "Os", "Os", "Os", "Os", "Os", "Os", "Os", "Os", "Os", "Os", "Os", "Os", "Os", "Os", "Os", "Os", "Os", "Os", "Os", "Os", "Os", "Os", "Os", "Os", "Os", "Os", "Os", "Os", "Os", "Os", "Os", "Os", "Os", "Os", "Os"], "positions_angstrom": [[-7.414, 12.672, 12.403], [-5.89, 10.268, 12.358], [-2.904, 10.195, 12.372], [-7.207, 7.575, 12.358], [-4.361, 7.699, 12.403], [-1.516, 7.613, 12.371], [-5.807, 5.077, 12.383], [-2.952, 5.031, 12.384], [-8.879, 10.065, 12.359], [-4.422, 2.579, 12.383], [-1.407, 2.466, 12.404], [-8.762, 5.029, 12.371], [-1.484, 5.913, 10.912], [0.026, 3.336, 10.921], [-5.832, 8.503, 10.921], [-1.448, 10.972, 10.907], [-7.307, 5.907, 10.911], [-4.38, 5.942, 10.939], [-0.028, 8.455, 10.906], [-5.885, 13.534, 10.939], [-2.918, 3.361, 10.94], [-7.379, 10.996, 10.92], [-4.393, 11.016, 10.912], [-2.918, 8.484, 10.906], [-7.335, 12.685, 9.493], [-5.862, 10.157, 9.486], [-2.929, 10.154, 9.486], [-7.316, 7.61, 9.486], [-4.39, 7.622, 9.493], [-1.469, 7.61, 9.486], [-5.856, 5.076, 9.492], [-2.93, 5.071, 9.493], [-0.006, 5.068, 9.486], [-4.397, 2.539, 9.492], [-1.458, 2.529, 9.494], [0.004, -0.003, 9.486], [-1.465, 5.92, 8.089], [0.0, 3.383, 8.089], [-5.86, 8.458, 8.089], [-1.465, 0.846, 8.089], [-7.325, 5.92, 8.089], [-4.395, 5.92, 8.089], [0.0, 8.458, 8.089], [-5.86, 3.383, 8.089], [-2.93, 3.383, 8.089], [-7.325, 10.995, 8.089], [-4.395, 10.995, 8.089], [-2.93, 8.458, 8.089], [-7.324, 12.686, 6.539], [-5.86, 10.149, 6.539], [-2.93, 10.149, 6.539], [-7.324, 7.612, 6.539], [-4.395, 7.612, 6.539], [-1.465, 7.612, 6.539], [-5.86, 5.074, 6.539], [-2.93, 5.074, 6.539], [-8.789, 10.149, 6.539], [-4.394, 2.537, 6.539], [-1.465, 2.537, 6.539], [-8.789, 5.074, 6.539], [-1.464, 5.921, 5.5], [-8.789, 8.458, 5.5], [-5.859, 8.458, 5.5], [-1.464, 0.846, 5.5], [-7.324, 5.921, 5.5], [-4.394, 5.921, 5.5], [-8.789, 13.533, 5.5], [-5.859, 3.384, 5.5], [-2.929, 3.384, 5.5], [-7.324, 10.995, 5.5], [-4.394, 10.995, 5.5], [-2.929, 8.458, 5.5], [-9.848, 15.908, 14.704], [-10.488, 18.805, 14.709], [-13.176, 19.456, 14.695], [-15.936, 20.241, 14.65], [-11.118, 21.453, 14.649], [-13.958, 22.112, 14.709], [-16.701, 23.01, 14.764], [-11.768, 24.112, 14.705], [-14.485, 24.774, 14.762], [-17.126, 25.812, 14.762], [-12.474, 26.83, 14.65], [-15.087, 27.606, 14.708], [-9.124, 23.423, 14.704], [-17.015, 21.4, 16.832], [-8.908, 19.106, 16.856], [-11.607, 19.875, 16.846], [-14.323, 20.607, 16.846], [-9.574, 21.81, 16.832], [-12.294, 22.563, 16.829], [-15.005, 23.33, 16.856], [-10.246, 24.531, 16.833], [-12.939, 25.311, 16.832], [-15.614, 26.086, 16.855], [-10.927, 17.141, 16.829], [-13.599, 17.889, 16.845], [-16.307, 28.817, 16.829], [-9.796, 15.944, 18.925], [-10.472, 18.676, 18.925], [-13.176, 19.457, 18.925], [-15.881, 20.238, 18.925], [-11.148, 21.409, 18.925], [-13.852, 22.189, 18.925], [-16.557, 22.97, 18.925], [-11.824, 24.141, 18.925], [-14.528, 24.922, 18.925], [-17.233, 25.702, 18.925], [-12.5, 26.874, 18.925], [-15.205, 27.654, 18.925], [-9.12, 23.36, 18.925], [-17.008, 21.409, 21.08], [-8.894, 19.066, 21.08], [-11.599, 19.847, 21.08], [-14.303, 20.628, 21.08], [-9.57, 21.799, 21.08], [-12.275, 22.58, 21.08], [-14.979, 23.36, 21.08], [-10.246, 24.532, 21.08], [-12.951, 25.312, 21.08], [-15.655, 26.093, 21.08], [-10.922, 17.115, 21.08], [-13.627, 17.896, 21.08], [-16.331, 28.825, 21.08]]}, "run_times": ["search of a film's placings with PET-MAD (124 atoms): 56 s on 16 vCPUs (Intel Xeon).", "r²SCAN+rVV10 relaxation of a slab, 5 runs (52 to 124 atoms): 68 to 618 s each on 16 vCPUs (AMD EPYC, Intel Xeon)."]}